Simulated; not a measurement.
{"formula": "ZnInGaO4", "space_group": "R3m", "property": "a dopant's or impurity's charge states, levels and formation energy", "of": {"defect": "Br on O's site", "site": ["O", "3a", 0, 0, 0.3553]}, "series": ["Guests on O's site in ZnInGaO4 (R3m)", "Br on O's site in different crystals"], "results": {"r²SCAN": {"method": {"name": "r²SCAN supercell at one k-point, searched from several starting structures in PBEsol, corrected for its size, and set against HSE06's band edges, with the energies of the states that are stable or nearly so from a larger supercell of 175 atoms", "program": "VASP 6.6.1 for the supercells and the alignment of the band edges, and our DFT code for the host's permittivities, gap in HSE06 and competing phases, with our own scripts for the search, the relaxations and the size correction", "known_error": "As it's run here, 16 levels of single donors were 0.12 eV from measured ones on average, or 39% of their mean depth. It gave no value for 4 more, which may be the harder ones. The tests of the method as it's run here weren't blind: the calculation, and our rules for which values count, were refined after results on those cases had been seen, though nothing was fitted to them. With earlier builds and no larger supercell, a blind test missed our pass mark on 20 donors, whose depths were 0.15 eV from measured ones on average (75% of the mean depth). Formation energies were checked only for 8 interstitial 3d metals in Si, and were 0.43 eV (16%) from measured ones on average, and mostly too low.", "formation_energies": "They are VASP's, all lowered by 0.19 eV, which is our DFT code's difference from it on single points at a charge of +1, each with its own elements. That is because VASP's PAW files here are lighter."}, "values": {"host_band_gap_in_HSE06_eV": 3.03, "stable_charges": [1, 0], "further_charges_may_be_stable": true, "transition_levels": [{"charges": "+1/0", "rests_on": "a hydrogen-like model with r²SCAN's band mass", "above_valence_band_eV": 3.0, "below_conduction_band_eV": 0.03, "kind": "shallow donor"}], "formation_energy_with_fermi_level_at_valence_band_top_eV": {"+1": -1.21, "0": 1.79}, "formation_energy_with_fermi_level_in_mid_gap_eV": 0.31, "growth_for_these_energies": {"favours_the_defect": "most", "chemical_potentials_from_elements_at_0_K_eV": {"Br": -1.44, "O": -3.03}, "in_equilibrium_with": ["the phases into which the crystal would decompose, in its place", "solid InBr from the Materials Project", "solid ZnBr₂ from the Materials Project", "solid ZnO from the Materials Project", "solid In₂O₃ from the Materials Project"]}}, "bader_charges": {"method": "Bader's partition of r²SCAN's density in our DFT code, on VASP's structures and spins, in units of e. They are usually much smaller than formal charges.", "by_the_cell's_charge": {"+1": {"guest": -0.54, "atom_that_it_replaces": -1.31, "nearest_neighbours": [{"element": "Zn", "count": 3, "mean_charge": 1.26, "in_the_perfect_crystal": 1.32}, {"element": "Ga", "count": 1, "mean_charge": 1.94, "in_the_perfect_crystal": 1.99}]}}}, "second_code": {"method": "Our DFT code repeated the stable states in r²SCAN as single points on VASP's structures and spins, with its own PAW files and its own energies of the elements. It then searched each for a lower electronic state, with the spin free and the atoms held. The structures, the band edges, any change in a larger supercell and any hydrogen-like estimate are taken from the first calculation, so those aren't checked.", "formation_energy_from_the_elements_in_mid_gap": {"VASP_eV": 2.08, "dft_eV": 1.9, "difference_as_percent": -9.0}, "search_by_charge": {"+1": "It found no state more than 0.05 eV lower."}}}, "HSE06": {"method": {"name": "HSE06 supercell at one k-point, with the atoms relaxed from where r²SCAN left them after a search in PBEsol, and corrected for its size, with r²SCAN's changes of energy in a larger supercell of 175 atoms", "program": "Our DFT code, after the semilocal runs in VASP 6.6.1, with our own scripts for the search, the relaxations and the size correction", "known_error": "As it's run here, 19 levels of single donors were 0.10 eV from measured ones on average, or 32% of their mean depth. It gave no value for 1 more, which may be the harder ones. The tests of the method as it's run here weren't blind: the calculation, and our rules for which values count, were refined after results on those cases had been seen, though nothing was fitted to them. With an earlier build of VASP, no larger supercell and the atoms held, a blind test missed our pass mark on 20 donors, whose depths were 0.13 eV from measured ones on average (59% of the mean depth)."}, "values": {"host_band_gap_eV": 3.06, "stable_charges": [1, 0], "further_charges_may_be_stable": true, "transition_levels": [{"charges": "+1/0", "rests_on": "a hydrogen-like model with r²SCAN's band mass", "above_valence_band_eV": 3.03, "below_conduction_band_eV": 0.03, "kind": "shallow donor"}]}}, "DD-RSH-CAM": {"method": {"name": "DD-RSH-CAM supercell at one k-point, with the atoms relaxed from where r²SCAN left them after a search in PBEsol, and corrected for its size, with r²SCAN's changes of energy in a larger supercell of 175 atoms", "program": "Our DFT code, after the semilocal runs in VASP 6.6.1, with our own scripts for the search, the relaxations and the size correction", "known_error": "As it's run here, 20 levels of single donors were 0.15 eV from measured ones on average, or 50% of their mean depth, and mostly too deep. The tests of the method as it's run here weren't blind: the calculation, and our rules for which values count, were refined after results on those cases had been seen, though nothing was fitted to them. With an earlier build of VASP, no larger supercell and the atoms held, a blind test missed our pass mark on 17 donors, whose depths were 0.19 eV from measured ones on average (79% of the mean depth)."}, "values": {"host_band_gap_eV": 4.49, "stable_charges": [1, 0], "further_charges_may_be_stable": true, "transition_levels": [{"charges": "+1/0", "rests_on": "a hydrogen-like model with r²SCAN's band mass", "above_valence_band_eV": 4.46, "below_conduction_band_eV": 0.03, "kind": "shallow donor"}]}}}, "agreement": "The functionals r²SCAN, HSE06 and DD-RSH-CAM agree that this defect can turn positive (a donor level), and that it is stable at a charge of +1 and 0. A level counts here however deep it is, and needn't dope the crystal. Further charges may be stable in each. The one level that can be compared is (+1/0): r²SCAN, HSE06 and DD-RSH-CAM make it shallow by the same hydrogen-like model, and differ by under 1% of the gap. These results aren't independent: the hybrids start from r²SCAN's structures and spins, or from each other's, and try no other charge, and r²SCAN takes HSE06's band edges.", "formation_energy_from_the_elements_in_mid_gap": {"about": "The guest comes from its element at 0 K, and any atom that it replaces returns to its own, so no compound limits their chemical potentials. The Fermi level is in the middle of HSE06's gap, and each method has its own lowest charge there. The elements have r²SCAN's structures and magnetic orders in each method, but for weak moments and moves worth under 0.05 eV, and any change that r²SCAN found in a larger supercell is added in each. Unless it's noted otherwise, the r²SCAN and rev-vdW-DF2 values are VASP's, shifted by our DFT code's difference from it on single points in r²SCAN. The HSE06 value comes from the same code and supercells as its levels, with no dispersion forces. The rev-vdW-DF2 value comes from single points in VASP on r²SCAN's structures and spins, at each charge within 0.5 eV of the lowest in r²SCAN. HSE06's and rev-vdW-DF2's formation energies haven't been checked against measurements.", "r²SCAN": {"program": "VASP, shifted towards our DFT code", "charge": 1, "energy_eV": 1.9}, "HSE06": {"program": "our DFT code", "charge": 1, "energy_eV": 1.83, "by_charge_with_fermi_level_at_valence_band_top_eV": {"+1": 0.31}}, "rev-vdW-DF2": {"program": "VASP, shifted towards our DFT code", "charge": 1, "energy_eV": 2.12}, "agreement": {"on_the_sign": "they agree", "spread_eV": 0.29, "spread_as_percent_of_the_mean_size": 15}}, "explaining_quantities": {"about": "These are for the first supercell, and the charges that came out stable, except those whose energy is only an estimate. Each functional relaxes from the last one's structure, and stops once it's predicted to gain under 8 meV more (16 in r²SCAN, after its first step), so distances may be a few hundredths of an Å off its own minimum, or still the last one's. One k-point can split bonds that should be equal, by as much as 6% for a soft centre in a narrow gap, and so a splitting of that size doesn't show a real distortion. A guest's move off its site may be false too. Orbitals are Kohn–Sham ones at the supercell's one k-point, which misses the band edges, and count from that functional's own valence-band top with no correction for the cell's charge, so they aren't transition levels. The nearest atoms needn't all be bonded.", "host_band_edges_on_r²SCAN's_structure_with_the_mean_potentials_aligned": {"r²SCAN": {"valence_band_top_eV": 0.0, "conduction_band_bottom_eV": 1.76}, "HSE06": {"valence_band_top_eV": -0.96, "conduction_band_bottom_eV": 2.07}}, "host_static_permittivity_in_r²SCAN_principal_values": [9.4, 9.4, 13.0], "r²SCAN": {"moments_and_shares": "within VASP's atomic spheres", "nearest_atoms_of_the_replaced_atom_Å": {"Ga": [1.97], "Zn": [1.99, 1.99, 1.99]}, "by_charge": {"+1": {"nearest_atoms_Å": {"Zn": [2.41, 2.41, 2.42], "Ga": [2.54], "O": [2.95, 2.98, 2.98]}, "guest_off_its_site_Å": 0.34, "largest_move_of_a_host_atom_Å": 0.52, "the_cell's_moment_μB": 0, "highest_filled_orbital": {"eV": -0.27, "percent_on_the_guest": 2}, "lowest_empty_orbital": {"eV": 2.71, "percent_on_the_guest": 1}}}}, "HSE06": {"moments_and_shares": "Hirshfeld's and Voronoi's, in our DFT code", "nearest_atoms_of_the_replaced_atom_Å": {"Ga": [1.97], "Zn": [2.0, 2.0, 2.0]}, "by_charge": {"+1": {"nearest_atoms_Å": {"Zn": [2.4, 2.4, 2.4], "Ga": [2.53], "O": [2.95, 2.97, 2.98]}, "guest_off_its_site_Å": 0.32, "largest_move_of_a_host_atom_Å": 0.5, "the_cell's_moment_μB": 0, "highest_filled_orbital": {"eV": -0.22, "percent_on_the_guest": 11}, "lowest_empty_orbital": {"eV": 4.02, "percent_on_the_guest": 1}}}}, "DD-RSH-CAM": {"moments_and_shares": "Hirshfeld's and Voronoi's, in our DFT code", "nearest_atoms_of_the_replaced_atom_Å": {"Ga": [1.96], "Zn": [2.0, 2.0, 2.0]}, "by_charge": {"+1": {"nearest_atoms_Å": {"Zn": [2.4, 2.4, 2.4], "Ga": [2.55], "O": [2.95, 2.97, 2.97]}, "guest_off_its_site_Å": 0.32, "largest_move_of_a_host_atom_Å": 0.49, "the_cell's_moment_μB": 0, "highest_filled_orbital": {"eV": -0.01, "percent_on_the_guest": 22}, "lowest_empty_orbital": {"eV": 5.5, "percent_on_the_guest": 1}}}}}, "structure": {"host": {"relaxed_in": "r²SCAN", "relaxed_by": "our DFT code", "cell": {"a": 3.311, "c": 25.765}, "sites": [["Zn", "3a", 0, 0, 0], ["In", "3a", 0, 0, 0.2157], ["Ga", "3a", 0, 0, 0.4317], ["O", "3a", 0, 0, 0.0977], ["O", "3a", 0, 0, 0.3553], ["O", "3a", 0, 0, 0.5074], ["O", "3a", 0, 0, 0.9235]], "starting_structure": "a calculated one from the Materials Project"}, "defect_in_r²SCAN": {"supercell_vectors_Å": [[-4.966, -8.601, 0.0], [4.966, -8.601, 0.0], [-1.655, -4.779, 8.588]], "the_16_nearest_atoms_from_the_guest_by_charge_Å": {"+1": [["Zn", 2.06, 1.18, -0.39], ["Zn", 0.02, -2.38, -0.39], ["Zn", -2.06, 1.2, -0.41], ["Ga", 0.0, 0.01, 2.54], ["O", -1.62, 0.94, 2.28], ["O", 0.01, -1.88, 2.31], ["O", 1.64, 0.94, 2.3], ["O", 0.03, -1.97, -2.28], ["O", 1.73, 0.97, -2.27], ["O", -1.71, 0.99, -2.29], ["In", 0.01, 0.0, -3.28], ["O", -1.67, -2.9, 0.35], ["O", 1.68, 2.9, 0.35], ["O", -3.36, 0.0, 0.35], ["O", -1.67, 2.91, 0.35], ["O", 1.69, -2.92, 0.35]]}}}, "notes": {"on all the methods": ["Charges from +1 to −1 were calculated, in a supercell of 63 atoms whose images lie 9.9 Å apart. There, at one mean-value k-point, away from Γ, VASP relaxed 34 defect structures with PBEsol, and then, with r²SCAN, the best at each charge that the defect held. A relaxation stops, often at its first step in the second functional, once it is predicted to gain under 4 meV more in the first or 8 meV in the second (16 after its first step), and that gain is counted. One that runs out of steps may have up to 50 meV left. The size correction (after Kumagai and Oba) uses a static permittivity of 9.4 to 13.0 by axis. Of the structures in PBEsol, 4 began from random distortions on the reported site, at a charge of +1. Where PBEsol left other forms near the best there, the lowest few were relaxed in r²SCAN too. That stage found no clearly lower state that is counted. Each of three sites of O had its own search through the charges. The numbers here are for the site O2, on which the defect costs least in r²SCAN, to within 0.05 eV, at a charge of +1. Of the four sites that O has, only three were calculated.", "At a charge of −1 the extra electrons spread widely from each of the search's usual starting structures that settled in PBEsol, whose conduction band lies too low. So four distorted starting structures were relaxed again at a k-point where that band lies 1.12 eV higher. None gave a settled structure with those electrons localised in the gap. A DX centre isn't ruled out.", "The levels on the other sites are only for information, and are from r²SCAN's energies in the first supercell, counted from HSE06's valence-band top. On O4 it costs 0.64 eV more in mid-gap, and has (+1/0) shallow, about 0.029 eV from the conduction-band bottom by a hydrogen-like model. On O1 it costs 3.07 eV more in mid-gap, and has (+1/0) shallow, about 0.029 eV from the conduction-band bottom by a hydrogen-like model.", "Only the nearest neighbours are listed, so longer bonds may be left out.", "An element's sites are numbered in the order in which the structure lists them.", "Every value leaves out spin–orbit coupling, which in r²SCAN narrows the host's gap by 0.02 eV (1%).", "The host was relaxed with its symmetry kept. On a coarser k-mesh that both codes took, VASP's gap with the supercell's PAW files differs from our DFT code's in HSE06 by −0.051 eV (−1.7%), and in DD-RSH-CAM by −0.065 eV (−1.5%). The conduction-band bottom is set by our DFT code's gap, so depths below it from VASP's cells would change by as much against VASP's own.", "DD-RSH-CAM's share of exact exchange comes from the electronic permittivity in r²SCAN, and wasn't made self-consistent. Fitted to the screening in the random-phase approximation on r²SCAN's bands, its inverse range is 1.45 Å⁻¹.", "The search can still miss a lower structure. In 91 settled defects of a random sample, twelve further random starting structures at each charge that they held lowered the least energy at some Fermi level by over 0.1 eV in 11, in r²SCAN's first supercell. The median of those falls was 0.4 eV (17% of the gap), and the largest 1.9 eV. Counting unstable charges too, 27 of 424 states fell by over 0.1 eV. This record's values include no such further random structures.", "To scale any error here, 0.1 eV is 3.3% of this crystal's gap in HSE06. The tests and other runs of ours that the methods' notes cite mostly used earlier builds of the programs."], "on r²SCAN": ["Aligned by the mean electrostatic potential, HSE06's valence-band top lies 0.96 eV below r²SCAN's, and its conduction-band bottom 0.32 eV above r²SCAN's, whose gap is 1.76 eV with the supercell's settings. Unless it is said below, a deep level stays put while those edges move, so its depth changes by that edge's shift.", "With r²SCAN, VASP also relaxed the states that are stable or nearly so in a larger supercell, of 175 atoms whose images lie 12.8 Å apart, and corrected them likewise. That changed their energies by −0.22 eV at +1. The results include those changes, while the structures are the first cell's. Any other charge takes the change of the nearest one that was repeated. Counting from the valence-band top, the first cell alone gave (+1/0) shallow, about 0.029 eV from the conduction-band bottom by a hydrogen-like model. A still larger cell might move the formation energy by up to as much again, either way.", "The level (+1/0) is shallow: no deeper state of its electron was found by a search that began in PBEsol, and a hydrogen-like model with a calculated band mass of 0.23 free-electron masses binds it by roughly 0.029 eV.", "At a charge of +1, it has 3 Zn at 2.41 Å and 1 Ga at 2.54 Å, where O had 1 Ga at 1.97 Å and 3 Zn at 1.99 Å, and lies 0.3 Å off the site.", "These energies put the crystal 22 meV per atom above its competing phases of other formulas, which is within the functional's error, so it is taken as level with them, which narrows the chemical potentials' range or fixes them.", "Br₂ and O₂ are taken as no richer than at 1000 K and 1 bar, and all else is at 0 K. With the Fermi level less than 1.21 eV above the valence-band top its energy is below zero, so it would form until it had pushed the Fermi level back.", "The supercell's shape and volume were held, and the strain around this Br reaches its images, so the formation energies may be too high or too low.", "HSE06 often makes so wide a gap too narrow, by a few tenths of an eV or, in the widest, by over 2 eV, so levels may lie further from one edge or both than is given, and one just inside the true gap may be missed. The edges' error also passes into the formation energies of charged states, and of those with a shallow or localised carrier.", "The chemical potentials rest on energies at 0 K in r²SCAN, by our DFT code, of the elements, the host and any competing phases, each relaxed within its symmetry and searched for lower magnetic states in small cells. Those phases were picked from lists of known and predicted crystals by earlier calculations and learned potentials' estimates, so one may have been missed. Unmeasured cells that seem to be only the host with a little of the guest weren't counted."], "on HSE06": ["Our DFT code then relaxed the perfect cell and two of the defect's structures in HSE06, on the same lattice. The perfect cell's atoms moved by up to 0.01 Å, which gained 0.02 eV, and the defect's structures were given the same moves beforehand. The valence-band top and the gap of 3.06 eV are HSE06's by our DFT code for the crystal's own cell, whose atoms were relaxed likewise, but on a k-mesh and with its symmetry kept. That widened the gap by 0.03 eV.", "At each structure's end our DFT code searched for a lower electronic state, with the net spin free. The atoms were held in that search, so it can miss a state that is lower only once they have moved. For the states that count it found none more than 0.03 eV lower.", "With r²SCAN, VASP also relaxed the states that are stable or nearly so in a larger supercell, of 175 atoms whose images lie 12.8 Å apart, and corrected them likewise. That changed their energies by −0.22 eV at +1. HSE06 wasn't run in that cell, and its energies at those charges are given the same changes. Any other charge takes the change of the nearest one that was repeated.", "As the Fermi level rises through the gap, the defect's charge goes from +1 to 0. (+1/0) is shallow: no deeper state of its electron was found, and a hydrogen-like model with a calculated band mass of 0.23 free-electron masses binds it by roughly 0.029 eV. No negative state was found to be stable in the gap.", "Counting from the valence-band top, the study from r²SCAN's energies, in HSE06's gap of 3.03 eV on r²SCAN's structure, has (+1/0) shallow, about 0.029 eV from the conduction-band bottom by a hydrogen-like model.", "At a charge of +1, it has 3 Zn at 2.40 Å and 1 Ga at 2.53 Å, where O had 1 Ga at 1.97 Å and 3 Zn at 2.00 Å, and lies 0.3 Å off the site.", "In HSE06 some of the charge is in a band at a charge of 0, so that state is left out.", "The defect's own relaxation in HSE06 gained 0.03 eV at +1.", "These further numbers aren't settled. A state at a charge of 0 isn't counted, since some of the charge is in a band. If it is counted, then by HSE06's own states, at +1 and 0, (+1/0) lies 0.64 eV inside the conduction band. The energy of so spread an electron depends on the cell. At its one k-point, the perfect crystal's lowest empty level lies 0.99 eV above the conduction-band bottom, and the electron gains up to 0.18 eV by exchange with itself.", "A shallow level's depth isn't the hybrid's own, since the model takes the mass and permittivity that the study in r²SCAN used. HSE06 often makes so wide a gap too narrow, by a few tenths of an eV or, in the widest, by over 2 eV, so levels may lie further from one edge or both than is given, and one just inside the true gap may be missed."], "on DD-RSH-CAM": ["Our DFT code then relaxed the perfect cell and two of the defect's structures in DD-RSH-CAM, on the same lattice. The perfect cell's atoms moved by up to 0.02 Å, which gained 0.06 eV, and the defect's structures were given the same moves beforehand. The valence-band top and the gap of 4.49 eV are DD-RSH-CAM's by our DFT code for the crystal's own cell, whose atoms were relaxed likewise, but on a k-mesh and with its symmetry kept. That widened the gap by 0.06 eV. DD-RSH-CAM's share of exact exchange falls from 100% at short range to 24% at long range, which is the inverse of the crystal's electronic permittivity, and is half way between at 0.3 Å.", "At each structure's end our DFT code searched for a lower electronic state, with the net spin free. The atoms were held in that search, so it can miss a state that is lower only once they have moved. For the states that count it found none more than 0.03 eV lower.", "With r²SCAN, VASP also relaxed the states that are stable or nearly so in a larger supercell, of 175 atoms whose images lie 12.8 Å apart, and corrected them likewise. That changed their energies by −0.22 eV at +1. DD-RSH-CAM wasn't run in that cell, and its energies at those charges are given the same changes. Any other charge takes the change of the nearest one that was repeated.", "As the Fermi level rises through the gap, the defect's charge goes from +1 to 0. (+1/0) is shallow: no deeper state of its electron was found, and a hydrogen-like model with a calculated band mass of 0.23 free-electron masses binds it by roughly 0.029 eV. No negative state was found to be stable in the gap.", "Counting from the valence-band top, the study from r²SCAN's energies, in HSE06's gap of 3.0 eV, has (+1/0) shallow, about 0.029 eV from the conduction-band bottom by a hydrogen-like model.", "At a charge of +1, it has 3 Zn at 2.40 Å and 1 Ga at 2.55 Å, where O had 1 Ga at 1.96 Å and 3 Zn at 2.00 Å, and lies 0.3 Å off the site.", "In DD-RSH-CAM some of the charge is in a band at a charge of 0, so that state is left out.", "The defect's own relaxation in DD-RSH-CAM gained 0.03 eV at +1.", "These further numbers aren't settled. A state at a charge of 0 isn't counted, since some of the charge is in a band. If it is counted, then by DD-RSH-CAM's own states, at +1 and 0, (+1/0) lies 0.35 eV inside the conduction band. The energy of so spread an electron depends on the cell. At its one k-point, the perfect crystal's lowest empty level lies 1.03 eV above the conduction-band bottom, and the electron gains up to 0.48 eV by exchange with itself.", "A shallow level's depth isn't the hybrid's own, since the model takes the mass and permittivity that the study in r²SCAN used. In our tests on oxides of Zn, Cd or main-group metals, DD-RSH-CAM's gap was usually wider than the measured one, in nine of them by 0.7 eV on average. So this gap may be too wide, and levels may lie nearer one edge or both than is given."]}, "run_times": ["HSE06 single point, with a search for lower states, in our DFT code (63 atoms): 171 s on 8 vCPUs (AMD EPYC).", "HSE06 relaxation, with a search for lower states, in our DFT code (63 atoms): 124 s on 8 vCPUs (AMD EPYC).", "HSE06 band edges of the host in our DFT code (7 atoms): 11 s on 16 vCPUs (AMD EPYC).", "HSE06 relaxation of the host's own cell in our DFT code (7 atoms): 36 s on 8 vCPUs (AMD EPYC).", "HSE06 band edges of the host in our DFT code (7 atoms): 19 s on 8 vCPUs (AMD EPYC).", "HSE06 relaxation, with a search for lower states, in our DFT code, 2 runs (63 atoms): 16 to 22 s each on one H200.", "DD-RSH-CAM single point, with a search for lower states, in our DFT code (63 atoms): 296 s on 8 vCPUs (AMD EPYC).", "DD-RSH-CAM relaxation, with a search for lower states, in our DFT code (63 atoms): 214 s on 8 vCPUs (AMD EPYC).", "DD-RSH-CAM band edges of the host in our DFT code (7 atoms): 19 s on 16 vCPUs (AMD EPYC).", "DD-RSH-CAM relaxation of the host's own cell in our DFT code (7 atoms): 60 s on 8 vCPUs (AMD EPYC).", "DD-RSH-CAM band edges of the host in our DFT code (7 atoms): 63 s on 8 vCPUs (Intel Xeon).", "DD-RSH-CAM relaxation, with a search for lower states, in our DFT code, 2 runs (63 atoms): 21 to 33 s each on one H200.", "HSE06 single point of a reference in our DFT code, 2 runs (2 to 4 atoms): 10 to 15 s each on 8 vCPUs (AMD EPYC).", "r²SCAN single point, with a search for lower states, in our DFT code, 2 runs (63 atoms): 30 to 31 s each on 8 vCPUs (AMD EPYC).", "r²SCAN single point of a reference in our DFT code, 2 runs (2 to 4 atoms): 4 to 9 s each on 8 vCPUs (AMD EPYC, Intel Xeon)."]}